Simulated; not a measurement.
{"formula": "Ag(NH3)I", "space_group": "P2_1/m", "property": "electric field gradients and quadrupole couplings", "method": {"name": "r²SCAN+rVV10", "program": "dft", "known_error": "In our tests on 74 crystals, 83 quadrupole couplings of various elements lay typically 10% from the measured ones, and within 25% four times in five, though small ones can be far off."}, "notes": ["The gradients are for atoms at rest. Vzz is the tensor's principal value of largest size. A coupling is the size of eQVzz/h, for the isotope's tabulated quadrupole moment Q (Stone, IAEA, INDC(NDS)-0833, 2021). A site's number counts its element's sites in the structure's order.", "Spin–orbit coupling is left out, which can move the gradients at and beside I. In our tests it moved some heavy elements' by next to nothing, and Bi's in Bi₂Se₃ by over half.", "Our tests had no ²H, and no ¹⁴N in a molecule. Where water or a CH₃, NH₃ or NH₄ group turns, a measured coupling is an average, and can be far smaller.", "The remaining notes are on the crystal's structure and ground state.", "r²SCAN+rVV10 puts Cu's and Ag's filled d levels too high, so such a compound's gap is typically 0.6 to 1.1 eV too narrow, and can close."], "caution": "Some of these results are doubtful; see the notes after them.", "values": {"sites": {"Ag": {"Vzz_1e21_V_per_m2": -16.7, "asymmetry": 0.6}, "N": {"Vzz_1e21_V_per_m2": -5.28, "asymmetry": 0.03, "isotope": "14N", "quadrupole_coupling_size_MHz": 2.61, "highest_NQR_line_MHz": 1.97}, "H1": {"Vzz_1e21_V_per_m2": 3.5, "asymmetry": 0.09, "isotope": "2H", "quadrupole_coupling_size_MHz": 0.242, "highest_NQR_line_MHz": 0.187}, "H2": {"Vzz_1e21_V_per_m2": 3.48, "asymmetry": 0.09, "isotope": "2H", "quadrupole_coupling_size_MHz": 0.241, "highest_NQR_line_MHz": 0.186}, "I": {"Vzz_1e21_V_per_m2": 17.0, "asymmetry": 0.99, "isotope": "127I", "quadrupole_coupling_size_MHz": 283, "highest_NQR_line_MHz": 75.1}}}, "structure": {"cell": {"a": 4.457, "b": 5.964, "c": 6.996, "beta": 96.27}, "sites": [["Ag", "2e", 0.1332, 0.25, 0.0219], ["N", "2e", 0.9677, 0.25, 0.3106], ["H", "2e", 0.1406, 0.25, 0.4185], ["H", "4f", 0.1627, 0.6128, 0.6722], ["I", "2e", 0.5515, 0.25, 0.7656]], "relaxed_in": "r²SCAN+rVV10", "starting_structure": "a calculated one, made by putting other elements into a structure from the Materials Project or the Crystallography Open Database and relaxing it with the learned potential PET-OMat"}, "ground_state": {"method": "r²SCAN+rVV10", "program": "dft", "energy_above_hull_meV_per_atom": 41, "magnetic_order": "none"}, "notes_on_the_results": {"notes": ["By Löwdin's projections, I's p orbital along the axis of Vzz holds 1.77 electrons, and the two across it 1.88 each on average. These counts move charge from anions to cations, so they compare only between sites with like neighbours, and to about 0.03 electron. In our tests an imbalance of under 0.2 electron followed the gradient poorly.", "Where the asymmetry is near 1, Vzz's sign and axis say little."]}, "run_times": {"this_property": ["r²SCAN+rVV10 single point with electric field gradients (12 atoms, 224 k-points): 10 s on 16 vCPUs (Intel Xeon).", "r²SCAN+rVV10 single point (12 atoms, 224 k-points): 12 s on 16 vCPUs (Intel Xeon).", "Together these used 5.9 vCPU-minutes."]}}